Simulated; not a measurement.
{"material": "amorphous Al₀.₇Y₀.₃O₀.₉₁N₀.₃₉ on 4H-SiC", "family": "amorphous insulators on GaN and silicon carbide", "design": {"channel": "4H-SiC", "host": "Al", "guest": "Y", "share": 0.3, "nitrogen": 0.3}, "what": "one periodic stack of amorphous Al₀.₇Y₀.₃O₀.₉₁N₀.₃₉ and 4H-SiC(0001), with two interfaces", "formula": "Al35Y15C120H24N22O54Si120", "method": "Quenched from the melt with the learned potential PET-MAD, and partly relaxed in r²SCAN with the channel's inner planes held. The barriers use this stack's line-up, HSE06 edges for the channel, and dielectric-dependent PBE0 edges for the vibrating glass. The channel is two mirrored halves, whose backs are capped with hydrogen and face each other across a gap.", "check_against_measurements": {"summary": "Barriers for holes were compared with 18 photoemission values from three groups, mostly of simple oxides on GaN. A change of insulator within one group's values was 0.63 eV off, against 1.03 eV for predicting no change, but among the metal oxides alone it was hardly better than predicting no change. Barriers for electrons failed the same check (1.6 eV off, no better than no change), and oxynitrides, the interface's own dipole and the other properties are unchecked.", "properties": {"barrier for holes": {"bar": "missed, with an error in a change of 0.63 eV, where 0.5 was allowed and predicting no change gives 1.03", "least_change_taken_as_resolved": "0.65 eV"}}, "failed": {"barrier for electrons": "an error in a change of 1.63 eV, against a bar of 0.50 and 1.60 for predicting no change"}}, "known_limit": "Against 12 measured cases on GaN and SiC, ten of this method's conduction edges were within about 0.8 eV, as often high as low. MgO's was about 3 eV too low, and that of an oxide of Al and Ti 1.5 eV too high. So a change in the barrier for electrons between insulators was no better than predicting none.", "caveats": ["By our own rule, a cell is partly crystallised if its cations' strongest Bragg peak is over half a perfect crystal's. Glassy ones have 0.15 to 0.4 of it, and some lie between.", "The hybrid's gaps of these glasses can miss those of real films by about 2 eV either way. Silica's is 9.9 eV against a measured 8.9 (Afanas'ev and Stesmans, 2000), and MgO's barriers on GaN are 2.3 eV for holes and 0.1 for electrons, against a measured 1.2 and 2.8 (Supardan and colleagues, 2019)."], "against_photoemission": "This very pair wasn't compared. In the check's Al₂O₃ on 4H-SiC, the insulator's conduction edge over the channel's valence edge is 0.82 eV below one group's measured value, and the barrier for holes is 0.71 eV above one group's measured value. Nitrogen moves the valence edge, and this design may miss by another amount.", "quench_ps": 13.8, "partly_crystallised": false, "strongest_bragg_peak_of_the_cations": 0.162, "barriers_ev": {"electrons": 1.594, "holes": 0.274}, "r2scan_gap_at_one_k_point_ev": 1.176, "largest_force_left_ev_angstrom": 0.292, "structure_from_learned_potential": {"lattice_angstrom": [[9.228, 5.328, 0.0], [-9.228, 5.328, 0.0], [0.0, 0.0, 45.986]], "sites_fractional": [["Si", 0.0044, 0.5054, 0.5986], ["Si", 0.1708, 0.8461, 0.5976], ["Si", 0.9941, 0.0002, 0.5928], ["Si", 0.1714, 0.3395, 0.597], ["Si", 0.3284, 0.6736, 0.5982], ["Si", 0.3295, 0.17, 0.5955], ["Si", 0.5069, 0.5134, 0.5989], ["Si", 0.6691, 0.8434, 0.5949], ["Si", 0.5056, 0.0099, 0.5946], ["Si", 0.6688, 0.3341, 0.596], ["Si", 0.8368, 0.6712, 0.588], ["Si", 0.8401, 0.1692, 0.5952], ["C", 0.1646, 0.6739, 0.5838], ["C", 0.3351, 0.0065, 0.5819], ["C", 0.164, 0.1693, 0.5818], ["C", 0.3387, 0.5093, 0.5842], ["C", 0.4983, 0.8359, 0.5828], ["C", 0.5013, 0.3405, 0.5846], ["C", 0.6698, 0.6737, 0.5825], ["C", 0.8323, 0.003, 0.5801], ["C", 0.6741, 0.1732, 0.5814], ["C", 0.8365, 0.5029, 0.5833], ["C", 0.0036, 0.8372, 0.5812], ["C", 0.0047, 0.341, 0.5831], ["Si", 0.1665, 0.6679, 0.5419], ["Si", 0.3334, 0.0008, 0.5411], ["Si", 0.1663, 0.1677, 0.5409], ["Si", 0.3344, 0.5019, 0.5422], ["Si", 0.499, 0.8332, 0.5414], ["Si", 0.4995, 0.3344, 0.542], ["Si", 0.666, 0.6674, 0.5405], ["Si", 0.8328, 0.0009, 0.54], ["Si", 0.6679, 0.1676, 0.5408], ["Si", 0.8344, 0.4997, 0.5408], ["Si", 0.0015, 0.8341, 0.5399], ["Si", 0.0012, 0.3352, 0.5417], ["C", 0.1667, 0.5, 0.5276], ["C", 0.3333, 0.8333, 0.5276], ["C", 0.1667, 1.0, 0.5276], ["C", 0.3333, 0.3333, 0.5276], ["C", 0.5, 0.6667, 0.5276], ["C", 0.5, 0.1667, 0.5276], ["C", 0.6667, 0.5, 0.5276], ["C", 0.8333, 0.8333, 0.5276], ["C", 0.6667, 1.0, 0.5276], ["C", 0.8333, 0.3333, 0.5276], ["C", 0.0, 0.6667, 0.5276], ["C", 0.0, 0.1667, 0.5276], ["Si", 0.1667, 0.5, 0.4864], ["Si", 0.3333, 0.8333, 0.4864], ["Si", 0.1667, 1.0, 0.4864], ["Si", 0.3333, 0.3333, 0.4864], ["Si", 0.5, 0.6667, 0.4864], ["Si", 0.5, 0.1667, 0.4864], ["Si", 0.6667, 0.5, 0.4864], ["Si", 0.8333, 0.8333, 0.4864], ["Si", 0.6667, 1.0, 0.4864], ["Si", 0.8333, 0.3333, 0.4864], ["Si", 0.0, 0.6667, 0.4864], ["Si", 0.0, 0.1667, 0.4864], ["C", 0.1667, 0.6667, 0.4727], ["C", 0.3333, 0.0, 0.4727], ["C", 0.1667, 0.1667, 0.4727], ["C", 0.3333, 0.5, 0.4727], ["C", 0.5, 0.8333, 0.4727], ["C", 0.5, 0.3333, 0.4727], ["C", 0.6667, 0.6667, 0.4727], ["C", 0.8333, 0.0, 0.4727], ["C", 0.6667, 0.1667, 0.4727], ["C", 0.8333, 0.5, 0.4727], ["C", 0.0, 0.8333, 0.4727], ["C", 0.0, 0.3333, 0.4727], ["Si", 0.1667, 0.6667, 0.4317], ["Si", 0.3333, 0.0, 0.4317], ["Si", 0.1667, 0.1667, 0.4317], ["Si", 0.3333, 0.5, 0.4317], ["Si", 0.5, 0.8333, 0.4317], ["Si", 0.5, 0.3333, 0.4317], ["Si", 0.6667, 0.6667, 0.4317], ["Si", 0.8333, 0.0, 0.4317], ["Si", 0.6667, 0.1667, 0.4317], ["Si", 0.8333, 0.5, 0.4317], ["Si", 0.0, 0.8333, 0.4317], ["Si", 0.0, 0.3333, 0.4317], ["C", 1.0, 0.5, 0.4181], ["C", 0.1667, 0.8333, 0.4181], ["C", 0.0, 0.0, 0.4181], ["C", 0.1667, 0.3333, 0.4181], ["C", 0.3333, 0.6667, 0.4181], ["C", 0.3333, 0.1667, 0.4181], ["C", 0.5, 0.5, 0.4181], ["C", 0.6667, 0.8333, 0.4181], ["C", 0.5, 1.0, 0.4181], ["C", 0.6667, 0.3333, 0.4181], ["C", 0.8333, 0.6667, 0.4181], ["C", 0.8333, 0.1667, 0.4181], ["Si", 1.0, 0.5, 0.3769], ["Si", 0.1667, 0.8333, 0.3769], ["Si", 0.0, 0.0, 0.3769], ["Si", 0.1667, 0.3333, 0.3769], ["Si", 0.3333, 0.6667, 0.3769], ["Si", 0.3333, 0.1667, 0.3769], ["Si", 0.5, 0.5, 0.3769], ["Si", 0.6667, 0.8333, 0.3769], ["Si", 0.5, 1.0, 0.3769], ["Si", 0.6667, 0.3333, 0.3769], ["Si", 0.8333, 0.6667, 0.3769], ["Si", 0.8333, 0.1667, 0.3769], ["C", 0.1667, 0.6667, 0.3632], ["C", 0.3333, 0.0, 0.3632], ["C", 0.1667, 0.1667, 0.3632], ["C", 0.3333, 0.5, 0.3632], ["C", 0.5, 0.8333, 0.3632], ["C", 0.5, 0.3333, 0.3632], ["C", 0.6667, 0.6667, 0.3632], ["C", 0.8333, 0.0, 0.3632], ["C", 0.6667, 0.1667, 0.3632], ["C", 0.8333, 0.5, 0.3632], ["C", 0.0, 0.8333, 0.3632], ["C", 0.0, 0.3333, 0.3632], ["H", 0.1667, 0.6667, 0.3399], ["H", 0.3333, 0.0, 0.3399], ["H", 0.1667, 0.1667, 0.3399], ["H", 0.3333, 0.5, 0.3399], ["H", 0.5, 0.8333, 0.3399], ["H", 0.5, 0.3333, 0.3399], ["H", 0.6667, 0.6667, 0.3399], ["H", 0.8333, 0.0, 0.3399], ["H", 0.6667, 0.1667, 0.3399], ["H", 0.8333, 0.5, 0.3399], ["H", 0.0, 0.8333, 0.3399], ["H", 0.0, 0.3333, 0.3399], ["Si", 0.0043, 0.5008, 0.0002], ["Si", 0.164, 0.8333, 0.002], ["Si", 0.0008, 0.0013, 0.9988], ["Si", 0.1677, 0.3364, 0.0019], ["Si", 0.3367, 0.6696, 0.0002], ["Si", 0.335, 0.1684, 0.001], ["Si", 0.5028, 0.5025, 0.0008], ["Si", 0.6667, 0.8323, 0.0008], ["Si", 0.4962, 0.9985, 1.0], ["Si", 0.6678, 0.3315, 0.9977], ["Si", 0.8343, 0.6689, 0.9969], ["Si", 0.831, 0.1646, 0.9981], ["C", 0.1674, 0.6671, 0.0145], ["C", 0.3318, 0.001, 0.0144], ["C", 0.167, 0.1679, 0.0136], ["C", 0.3354, 0.5014, 0.0139], ["C", 0.5016, 0.8348, 0.014], ["C", 0.5038, 0.3348, 0.0128], ["C", 0.6681, 0.6668, 0.0138], ["C", 0.8343, 0.0008, 0.013], ["C", 0.6661, 0.1671, 0.0127], ["C", 0.8341, 0.4998, 0.0112], ["C", 0.9978, 0.8341, 0.0133], ["C", 0.9985, 0.3316, 0.0134], ["Si", 0.1667, 0.6666, 0.0551], ["Si", 0.3332, 0.0003, 0.0551], ["Si", 0.1662, 0.1663, 0.0549], ["Si", 0.3339, 0.5006, 0.0551], ["Si", 0.5004, 0.8337, 0.0548], ["Si", 0.5014, 0.3336, 0.0546], ["Si", 0.6673, 0.6669, 0.0547], ["Si", 0.8335, 0.0003, 0.0544], ["Si", 0.6668, 0.167, 0.0542], ["Si", 0.8332, 0.4999, 0.0538], ["Si", 0.9988, 0.8333, 0.0545], ["Si", 0.9992, 0.3326, 0.0548], ["C", 0.1667, 0.5, 0.0683], ["C", 0.3333, 0.8333, 0.0683], ["C", 0.1667, 1.0, 0.0683], ["C", 0.3333, 0.3333, 0.0683], ["C", 0.5, 0.6667, 0.0683], ["C", 0.5, 0.1667, 0.0683], ["C", 0.6667, 0.5, 0.0683], ["C", 0.8333, 0.8333, 0.0683], ["C", 0.6667, 1.0, 0.0683], ["C", 0.8333, 0.3333, 0.0683], ["C", 0.0, 0.6667, 0.0683], ["C", 0.0, 0.1667, 0.0683], ["Si", 0.1667, 0.5, 0.1095], ["Si", 0.3333, 0.8333, 0.1095], ["Si", 0.1667, 1.0, 0.1095], ["Si", 0.3333, 0.3333, 0.1095], ["Si", 0.5, 0.6667, 0.1095], ["Si", 0.5, 0.1667, 0.1095], ["Si", 0.6667, 0.5, 0.1095], ["Si", 0.8333, 0.8333, 0.1095], ["Si", 0.6667, 1.0, 0.1095], ["Si", 0.8333, 0.3333, 0.1095], ["Si", 0.0, 0.6667, 0.1095], ["Si", 0.0, 0.1667, 0.1095], ["C", 0.1667, 0.6667, 0.1232], ["C", 0.3333, 0.0, 0.1232], ["C", 0.1667, 0.1667, 0.1232], ["C", 0.3333, 0.5, 0.1232], ["C", 0.5, 0.8333, 0.1232], ["C", 0.5, 0.3333, 0.1232], ["C", 0.6667, 0.6667, 0.1232], ["C", 0.8333, 0.0, 0.1232], ["C", 0.6667, 0.1667, 0.1232], ["C", 0.8333, 0.5, 0.1232], ["C", 0.0, 0.8333, 0.1232], ["C", 0.0, 0.3333, 0.1232], ["Si", 0.1667, 0.6667, 0.1643], ["Si", 0.3333, 0.0, 0.1643], ["Si", 0.1667, 0.1667, 0.1643], ["Si", 0.3333, 0.5, 0.1643], ["Si", 0.5, 0.8333, 0.1643], ["Si", 0.5, 0.3333, 0.1643], ["Si", 0.6667, 0.6667, 0.1643], ["Si", 0.8333, 0.0, 0.1643], ["Si", 0.6667, 0.1667, 0.1643], ["Si", 0.8333, 0.5, 0.1643], ["Si", 0.0, 0.8333, 0.1643], ["Si", 0.0, 0.3333, 0.1643], ["C", 1.0, 0.5, 0.1778], ["C", 0.1667, 0.8333, 0.1778], ["C", 0.0, 0.0, 0.1778], ["C", 0.1667, 0.3333, 0.1778], ["C", 0.3333, 0.6667, 0.1778], ["C", 0.3333, 0.1667, 0.1778], ["C", 0.5, 0.5, 0.1778], ["C", 0.6667, 0.8333, 0.1778], ["C", 0.5, 1.0, 0.1778], ["C", 0.6667, 0.3333, 0.1778], ["C", 0.8333, 0.6667, 0.1778], ["C", 0.8333, 0.1667, 0.1778], ["Si", 1.0, 0.5, 0.219], ["Si", 0.1667, 0.8333, 0.219], ["Si", 0.0, 0.0, 0.219], ["Si", 0.1667, 0.3333, 0.219], ["Si", 0.3333, 0.6667, 0.219], ["Si", 0.3333, 0.1667, 0.219], ["Si", 0.5, 0.5, 0.219], ["Si", 0.6667, 0.8333, 0.219], ["Si", 0.5, 1.0, 0.219], ["Si", 0.6667, 0.3333, 0.219], ["Si", 0.8333, 0.6667, 0.219], ["Si", 0.8333, 0.1667, 0.219], ["C", 0.1667, 0.6667, 0.2327], ["C", 0.3333, 0.0, 0.2327], ["C", 0.1667, 0.1667, 0.2327], ["C", 0.3333, 0.5, 0.2327], ["C", 0.5, 0.8333, 0.2327], ["C", 0.5, 0.3333, 0.2327], ["C", 0.6667, 0.6667, 0.2327], ["C", 0.8333, 0.0, 0.2327], ["C", 0.6667, 0.1667, 0.2327], ["C", 0.8333, 0.5, 0.2327], ["C", 0.0, 0.8333, 0.2327], ["C", 0.0, 0.3333, 0.2327], ["H", 0.1667, 0.6667, 0.256], ["H", 0.3333, 0.0, 0.256], ["H", 0.1667, 0.1667, 0.256], ["H", 0.3333, 0.5, 0.256], ["H", 0.5, 0.8333, 0.256], ["H", 0.5, 0.3333, 0.256], ["H", 0.6667, 0.6667, 0.256], ["H", 0.8333, 0.0, 0.256], ["H", 0.6667, 0.1667, 0.256], ["H", 0.8333, 0.5, 0.256], ["H", 0.0, 0.8333, 0.256], ["H", 0.0, 0.3333, 0.256], ["N", 0.7864, 0.9246, 0.909], ["O", 0.8856, 0.843, 0.7971], ["Al", 0.6406, 0.1291, 0.9476], ["O", 0.1431, 0.4447, 0.6825], ["Al", 0.0407, 0.0784, 0.7129], ["N", 0.8302, 0.6737, 0.9601], ["N", 0.4333, 0.2628, 0.739], ["Al", 0.0505, 0.8647, 0.7827], ["O", 0.9394, 0.2436, 0.9013], ["N", 0.6724, 0.5183, 0.7926], ["Y", 0.032, 0.8706, 0.8495], ["N", 0.5449, 0.8602, 0.7431], ["Y", 0.8979, 0.3942, 0.9257], ["Al", 0.1844, 0.3109, 0.6686], ["Y", 0.4762, 0.2223, 0.8242], ["Al", 0.8426, 0.552, 0.7746], ["Y", 0.7569, 0.5371, 0.8668], ["O", 0.927, 0.6379, 0.8364], ["N", 0.0613, 0.1104, 0.673], ["Al", 0.1444, 0.6692, 0.8936], ["O", 0.9743, 0.9713, 0.6278], ["Al", 0.6968, 0.0085, 0.7174], ["N", 0.1365, 0.2572, 0.7307], ["O", 0.1326, 0.0403, 0.7677], ["O", 0.0273, 0.4385, 0.853], ["N", 0.4793, 0.9929, 0.9631], ["N", 0.1951, 0.7318, 0.6909], ["Al", 0.8281, 0.8193, 0.7141], ["O", 0.2602, 0.8255, 0.9156], ["O", 0.3756, 0.1563, 0.87], ["O", 0.1901, 0.2967, 0.8658], ["O", 0.4612, 0.9794, 0.8338], ["O", 0.7818, 0.0975, 0.8537], ["O", 0.1851, 0.3485, 0.6316], ["Al", 0.1062, 0.6094, 0.7734], ["O", 0.3013, 0.6811, 0.6336], ["O", 0.6798, 0.3356, 0.631], ["N", 0.1712, 0.5302, 0.7478], ["Y", 0.4264, 0.9629, 0.8813], ["O", 0.684, 0.3319, 0.8459], ["Al", 0.6007, 0.7141, 0.6578], ["O", 0.5841, 0.7289, 0.7964], ["Al", 0.8502, 0.0014, 0.6559], ["Al", 0.1396, 0.0229, 0.6486], ["O", 0.9502, 0.6128, 0.901], ["O", 0.1751, 0.3443, 0.9646], ["O", 0.1674, 0.832, 0.9662], ["Al", 0.0921, 0.3727, 0.8815], ["N", 0.6219, 0.1296, 0.7296], ["Al", 0.3232, 0.8293, 0.9509], ["N", 0.0087, 0.0179, 0.9603], ["Al", 0.5893, 0.7237, 0.7571], ["O", 0.5159, 0.0262, 0.6289], ["Al", 0.1661, 0.2435, 0.8281], ["Al", 0.5812, 0.0376, 0.766], ["O", 0.3385, 0.3199, 0.812], ["Al", 0.7393, 0.3216, 0.722], ["Y", 0.8461, 0.2782, 0.8222], ["Al", 0.2892, 0.8376, 0.823], ["Y", 0.629, 0.9138, 0.8283], ["O", 0.0625, 0.0637, 0.8334], ["Al", 0.3348, 0.3529, 0.7254], ["O", 0.0036, 0.5019, 0.6351], ["Al", 0.3162, 0.0975, 0.7617], ["O", 0.0711, 0.2936, 0.8033], ["Y", 0.2891, 0.4864, 0.7863], ["O", 0.6504, 0.1327, 0.9088], ["Al", 0.7192, 0.6897, 0.8098], ["Al", 0.0752, 0.5999, 0.8338], ["Al", 0.1934, 0.5105, 0.9476], ["Y", 0.0171, 0.8271, 0.9315], ["Al", 0.6561, 0.7637, 0.8872], ["N", 0.4417, 0.5267, 0.7473], ["O", 0.0209, 0.8885, 0.7101], ["N", 0.7331, 0.0826, 0.7915], ["Y", 0.818, 0.2861, 0.6631], ["O", 0.6601, 0.3106, 0.9594], ["O", 0.0972, 0.9771, 0.8931], ["O", 0.3064, 0.1653, 0.6312], ["N", 0.1441, 0.5105, 0.91], ["Y", 0.9432, 0.083, 0.7758], ["O", 0.7705, 0.805, 0.6766], ["Al", 0.1742, 0.1852, 0.9502], ["O", 0.7175, 0.6889, 0.7392], ["O", 0.7377, 0.052, 0.679], ["Y", 0.3561, 0.6789, 0.7188], ["N", 0.8563, 0.9948, 0.7291], ["O", 0.2949, 0.9654, 0.7338], ["O", 0.543, 0.8334, 0.8747], ["O", 0.4788, 0.7384, 0.6782], ["O", 0.0248, 0.4937, 0.9644], ["O", 0.941, 0.4796, 0.793], ["O", 0.3549, 0.3691, 0.6859], ["O", 0.8566, 0.153, 0.6301], ["Y", 0.5008, 0.3145, 0.6613], ["Y", 0.3989, 0.8961, 0.6639], ["Al", 0.7819, 0.0797, 0.8914], ["O", 0.4012, 0.0935, 0.6806], ["Al", 0.8288, 0.9916, 0.9462], ["N", 0.8147, 0.1514, 0.9603], ["O", 0.5149, 0.5121, 0.9644], ["O", 0.7257, 0.7298, 0.8501], ["O", 0.9009, 0.3364, 0.7102], ["N", 0.0263, 0.7163, 0.7586], ["Al", 0.2201, 0.1587, 0.8836], ["Al", 0.6684, 0.6678, 0.9453], ["Al", 0.0753, 0.3866, 0.7217], ["O", 0.6769, 0.3439, 0.6878], ["O", 0.5373, 0.5454, 0.6349], ["O", 0.6812, 0.8531, 0.6304], ["N", 0.6217, 0.589, 0.9072], ["O", 0.1701, 0.8775, 0.633], ["N", 0.1988, 0.7649, 0.8591], ["N", 0.3334, 0.6722, 0.9633], ["Al", 0.1532, 0.5941, 0.6616], ["O", 0.6791, 0.8279, 0.9644], ["N", 0.2285, 0.6612, 0.8054], ["Y", 0.4927, 0.3597, 0.9307], ["O", 0.1769, 0.9028, 0.8108], ["Al", 0.5831, 0.4628, 0.755], ["Al", 0.4515, 0.1201, 0.7171], ["Al", 0.1264, 0.8079, 0.721], ["O", 0.3302, 0.1871, 0.9653], ["O", 0.7435, 0.451, 0.7442], ["O", 0.4536, 0.0897, 0.7828], ["O", 0.2653, 0.2533, 0.9173]]}, "structure_after_r2scan": {"lattice_angstrom": [[9.228, 5.328, 0.0], [-9.228, 5.328, 0.0], [0.0, 0.0, 45.986]], "sites_fractional": [["Si", 0.0035, 0.502, 0.5989], ["Si", 0.1665, 0.8402, 0.5975], ["Si", 0.9907, 0.9958, 0.5929], ["Si", 0.1697, 0.3356, 0.597], ["Si", 0.3281, 0.6701, 0.5981], ["Si", 0.326, 0.1638, 0.5962], ["Si", 0.5047, 0.5068, 0.5988], ["Si", 0.6657, 0.8389, 0.5952], ["Si", 0.5014, 0.0053, 0.595], ["Si", 0.6675, 0.3301, 0.5969], ["Si", 0.8345, 0.6686, 0.5884], ["Si", 0.8369, 0.1648, 0.5958], ["C", 0.1636, 0.67, 0.5838], ["C", 0.332, 0.0021, 0.5819], ["C", 0.1619, 0.1655, 0.582], ["C", 0.337, 0.5054, 0.5841], ["C", 0.4966, 0.8331, 0.5827], ["C", 0.4989, 0.3349, 0.5849], ["C", 0.6672, 0.6699, 0.5824], ["C", 0.8294, 0.9994, 0.5803], ["C", 0.6712, 0.1691, 0.5817], ["C", 0.8348, 0.5003, 0.5837], ["C", 0.0007, 0.8337, 0.5806], ["C", 0.0021, 0.3367, 0.5834], ["Si", 0.1663, 0.6672, 0.5421], ["Si", 0.3329, 0.9999, 0.5414], ["Si", 0.1658, 0.1668, 0.5412], ["Si", 0.3342, 0.5012, 0.5423], ["Si", 0.4988, 0.8329, 0.5416], ["Si", 0.4989, 0.333, 0.5423], ["Si", 0.6658, 0.667, 0.5406], ["Si", 0.8322, 0.0004, 0.5403], ["Si", 0.6675, 0.1669, 0.5413], ["Si", 0.8342, 0.4994, 0.541], ["Si", 0.001, 0.8334, 0.5399], ["Si", 0.0008, 0.3344, 0.542], ["C", 0.1667, 0.5, 0.5276], ["C", 0.3333, 0.8333, 0.5276], ["C", 0.1667, 1.0, 0.5276], ["C", 0.3333, 0.3333, 0.5276], ["C", 0.5, 0.6667, 0.5276], ["C", 0.5, 0.1667, 0.5276], ["C", 0.6667, 0.5, 0.5276], ["C", 0.8333, 0.8333, 0.5276], ["C", 0.6667, 1.0, 0.5276], ["C", 0.8333, 0.3333, 0.5276], ["C", 0.0, 0.6667, 0.5276], ["C", 0.0, 0.1667, 0.5276], ["Si", 0.1667, 0.5, 0.4864], ["Si", 0.3333, 0.8333, 0.4864], ["Si", 0.1667, 1.0, 0.4864], ["Si", 0.3333, 0.3333, 0.4864], ["Si", 0.5, 0.6667, 0.4864], ["Si", 0.5, 0.1667, 0.4864], ["Si", 0.6667, 0.5, 0.4864], ["Si", 0.8333, 0.8333, 0.4864], ["Si", 0.6667, 1.0, 0.4864], ["Si", 0.8333, 0.3333, 0.4864], ["Si", 0.0, 0.6667, 0.4864], ["Si", 0.0, 0.1667, 0.4864], ["C", 0.1667, 0.6667, 0.4727], ["C", 0.3333, 0.0, 0.4727], ["C", 0.1667, 0.1667, 0.4727], ["C", 0.3333, 0.5, 0.4727], ["C", 0.5, 0.8333, 0.4727], ["C", 0.5, 0.3333, 0.4727], ["C", 0.6667, 0.6667, 0.4727], ["C", 0.8333, 0.0, 0.4727], ["C", 0.6667, 0.1667, 0.4727], ["C", 0.8333, 0.5, 0.4727], ["C", 0.0, 0.8333, 0.4727], ["C", 0.0, 0.3333, 0.4727], ["Si", 0.1667, 0.6667, 0.4317], ["Si", 0.3333, 0.0, 0.4317], ["Si", 0.1667, 0.1667, 0.4317], ["Si", 0.3333, 0.5, 0.4317], ["Si", 0.5, 0.8333, 0.4317], ["Si", 0.5, 0.3333, 0.4317], ["Si", 0.6667, 0.6667, 0.4317], ["Si", 0.8333, 0.0, 0.4317], ["Si", 0.6667, 0.1667, 0.4317], ["Si", 0.8333, 0.5, 0.4317], ["Si", 0.0, 0.8333, 0.4317], ["Si", 0.0, 0.3333, 0.4317], ["C", 1.0, 0.5, 0.4181], ["C", 0.1667, 0.8333, 0.4181], ["C", 0.0, 0.0, 0.4181], ["C", 0.1667, 0.3333, 0.4181], ["C", 0.3333, 0.6667, 0.4181], ["C", 0.3333, 0.1667, 0.4181], ["C", 0.5, 0.5, 0.4181], ["C", 0.6667, 0.8333, 0.4181], ["C", 0.5, 1.0, 0.4181], ["C", 0.6667, 0.3333, 0.4181], ["C", 0.8333, 0.6667, 0.4181], ["C", 0.8333, 0.1667, 0.4181], ["Si", 1.0, 0.5, 0.3769], ["Si", 0.1667, 0.8333, 0.3769], ["Si", 0.0, 0.0, 0.3769], ["Si", 0.1667, 0.3333, 0.3769], ["Si", 0.3333, 0.6667, 0.3769], ["Si", 0.3333, 0.1667, 0.3769], ["Si", 0.5, 0.5, 0.3769], ["Si", 0.6667, 0.8333, 0.3769], ["Si", 0.5, 1.0, 0.3769], ["Si", 0.6667, 0.3333, 0.3769], ["Si", 0.8333, 0.6667, 0.3769], ["Si", 0.8333, 0.1667, 0.3769], ["C", 0.1667, 0.6667, 0.3632], ["C", 0.3333, 0.0, 0.3632], ["C", 0.1667, 0.1667, 0.3632], ["C", 0.3333, 0.5, 0.3632], ["C", 0.5, 0.8333, 0.3632], ["C", 0.5, 0.3333, 0.3632], ["C", 0.6667, 0.6667, 0.3632], ["C", 0.8333, 0.0, 0.3632], ["C", 0.6667, 0.1667, 0.3632], ["C", 0.8333, 0.5, 0.3632], ["C", 0.0, 0.8333, 0.3632], ["C", 0.0, 0.3333, 0.3632], ["H", 0.1667, 0.6667, 0.3399], ["H", 0.3333, 0.0, 0.3399], ["H", 0.1667, 0.1667, 0.3399], ["H", 0.3333, 0.5, 0.3399], ["H", 0.5, 0.8333, 0.3399], ["H", 0.5, 0.3333, 0.3399], ["H", 0.6667, 0.6667, 0.3399], ["H", 0.8333, 0.0, 0.3399], ["H", 0.6667, 0.1667, 0.3399], ["H", 0.8333, 0.5, 0.3399], ["H", 0.0, 0.8333, 0.3399], ["H", 0.0, 0.3333, 0.3399], ["Si", 0.0048, 0.4978, 0.9996], ["Si", 0.1633, 0.8307, 0.0017], ["Si", 0.0013, 0.998, 0.9988], ["Si", 0.1679, 0.3329, 0.0018], ["Si", 0.3358, 0.6661, 1.0], ["Si", 0.3348, 0.1665, 0.0013], ["Si", 0.5028, 0.5009, 0.0007], ["Si", 0.666, 0.8295, 0.0012], ["Si", 0.494, 0.9946, 0.0001], ["Si", 0.6676, 0.3278, 0.9976], ["Si", 0.8335, 0.6664, 0.9969], ["Si", 0.8303, 0.1607, 0.9982], ["C", 0.167, 0.6649, 0.0143], ["C", 0.3309, 0.9987, 0.0145], ["C", 0.1667, 0.1655, 0.0139], ["C", 0.3347, 0.4985, 0.0139], ["C", 0.5009, 0.8319, 0.0141], ["C", 0.5043, 0.3331, 0.0128], ["C", 0.6677, 0.6646, 0.0141], ["C", 0.8343, 0.9979, 0.0132], ["C", 0.6653, 0.1638, 0.0128], ["C", 0.8344, 0.4971, 0.0108], ["C", 0.9978, 0.8314, 0.0134], ["C", 0.9985, 0.3288, 0.0133], ["Si", 0.1664, 0.6661, 0.0549], ["Si", 0.3328, 0.9998, 0.0551], ["Si", 0.166, 0.1659, 0.0549], ["Si", 0.3338, 0.5002, 0.0549], ["Si", 0.5001, 0.833, 0.0548], ["Si", 0.5017, 0.3335, 0.0545], ["Si", 0.6672, 0.6664, 0.0547], ["Si", 0.8337, 0.9998, 0.0544], ["Si", 0.6665, 0.1664, 0.0542], ["Si", 0.8333, 0.4994, 0.0535], ["Si", 0.9989, 0.8328, 0.0544], ["Si", 0.9991, 0.3321, 0.0545], ["C", 0.1667, 0.5, 0.0683], ["C", 0.3333, 0.8333, 0.0683], ["C", 0.1667, 1.0, 0.0683], ["C", 0.3333, 0.3333, 0.0683], ["C", 0.5, 0.6667, 0.0683], ["C", 0.5, 0.1667, 0.0683], ["C", 0.6667, 0.5, 0.0683], ["C", 0.8333, 0.8333, 0.0683], ["C", 0.6667, 1.0, 0.0683], ["C", 0.8333, 0.3333, 0.0683], ["C", 0.0, 0.6667, 0.0683], ["C", 0.0, 0.1667, 0.0683], ["Si", 0.1667, 0.5, 0.1095], ["Si", 0.3333, 0.8333, 0.1095], ["Si", 0.1667, 1.0, 0.1095], ["Si", 0.3333, 0.3333, 0.1095], ["Si", 0.5, 0.6667, 0.1095], ["Si", 0.5, 0.1667, 0.1095], ["Si", 0.6667, 0.5, 0.1095], ["Si", 0.8333, 0.8333, 0.1095], ["Si", 0.6667, 1.0, 0.1095], ["Si", 0.8333, 0.3333, 0.1095], ["Si", 0.0, 0.6667, 0.1095], ["Si", 0.0, 0.1667, 0.1095], ["C", 0.1667, 0.6667, 0.1232], ["C", 0.3333, 0.0, 0.1232], ["C", 0.1667, 0.1667, 0.1232], ["C", 0.3333, 0.5, 0.1232], ["C", 0.5, 0.8333, 0.1232], ["C", 0.5, 0.3333, 0.1232], ["C", 0.6667, 0.6667, 0.1232], ["C", 0.8333, 0.0, 0.1232], ["C", 0.6667, 0.1667, 0.1232], ["C", 0.8333, 0.5, 0.1232], ["C", 0.0, 0.8333, 0.1232], ["C", 0.0, 0.3333, 0.1232], ["Si", 0.1667, 0.6667, 0.1643], ["Si", 0.3333, 0.0, 0.1643], ["Si", 0.1667, 0.1667, 0.1643], ["Si", 0.3333, 0.5, 0.1643], ["Si", 0.5, 0.8333, 0.1643], ["Si", 0.5, 0.3333, 0.1643], ["Si", 0.6667, 0.6667, 0.1643], ["Si", 0.8333, 0.0, 0.1643], ["Si", 0.6667, 0.1667, 0.1643], ["Si", 0.8333, 0.5, 0.1643], ["Si", 0.0, 0.8333, 0.1643], ["Si", 0.0, 0.3333, 0.1643], ["C", 1.0, 0.5, 0.1778], ["C", 0.1667, 0.8333, 0.1778], ["C", 0.0, 0.0, 0.1778], ["C", 0.1667, 0.3333, 0.1778], ["C", 0.3333, 0.6667, 0.1778], ["C", 0.3333, 0.1667, 0.1778], ["C", 0.5, 0.5, 0.1778], ["C", 0.6667, 0.8333, 0.1778], ["C", 0.5, 1.0, 0.1778], ["C", 0.6667, 0.3333, 0.1778], ["C", 0.8333, 0.6667, 0.1778], ["C", 0.8333, 0.1667, 0.1778], ["Si", 1.0, 0.5, 0.219], ["Si", 0.1667, 0.8333, 0.219], ["Si", 0.0, 0.0, 0.219], ["Si", 0.1667, 0.3333, 0.219], ["Si", 0.3333, 0.6667, 0.219], ["Si", 0.3333, 0.1667, 0.219], ["Si", 0.5, 0.5, 0.219], ["Si", 0.6667, 0.8333, 0.219], ["Si", 0.5, 1.0, 0.219], ["Si", 0.6667, 0.3333, 0.219], ["Si", 0.8333, 0.6667, 0.219], ["Si", 0.8333, 0.1667, 0.219], ["C", 0.1667, 0.6667, 0.2327], ["C", 0.3333, 0.0, 0.2327], ["C", 0.1667, 0.1667, 0.2327], ["C", 0.3333, 0.5, 0.2327], ["C", 0.5, 0.8333, 0.2327], ["C", 0.5, 0.3333, 0.2327], ["C", 0.6667, 0.6667, 0.2327], ["C", 0.8333, 0.0, 0.2327], ["C", 0.6667, 0.1667, 0.2327], ["C", 0.8333, 0.5, 0.2327], ["C", 0.0, 0.8333, 0.2327], ["C", 0.0, 0.3333, 0.2327], ["H", 0.1667, 0.6667, 0.256], ["H", 0.3333, 0.0, 0.256], ["H", 0.1667, 0.1667, 0.256], ["H", 0.3333, 0.5, 0.256], ["H", 0.5, 0.8333, 0.256], ["H", 0.5, 0.3333, 0.256], ["H", 0.6667, 0.6667, 0.256], ["H", 0.8333, 0.0, 0.256], ["H", 0.6667, 0.1667, 0.256], ["H", 0.8333, 0.5, 0.256], ["H", 0.0, 0.8333, 0.256], ["H", 0.0, 0.3333, 0.256], ["N", 0.7815, 0.8985, 0.9106], ["O", 0.8735, 0.7296, 0.796], ["Al", 0.6366, 0.1167, 0.9475], ["O", 0.1358, 0.43, 0.6819], ["Al", 0.0426, 0.0657, 0.7119], ["N", 0.8287, 0.6736, 0.9602], ["N", 0.4219, 0.2381, 0.7398], ["Al", 0.0482, 0.8333, 0.7801], ["O", 0.9386, 0.2127, 0.9023], ["N", 0.6359, 0.4591, 0.7972], ["Y", 0.0184, 0.8432, 0.8457], ["N", 0.5459, 0.844, 0.7435], ["Y", 0.898, 0.3662, 0.9264], ["Al", 0.1834, 0.3007, 0.668], ["Y", 0.4789, 0.2105, 0.8236], ["Al", 0.8325, 0.5462, 0.7778], ["Y", 0.7573, 0.5103, 0.8703], ["O", 0.9287, 0.6085, 0.8418], ["N", 0.0567, 0.102, 0.6723], ["Al", 0.1408, 0.6455, 0.8935], ["O", 0.9657, 0.9619, 0.6276], ["Al", 0.6953, 0.9944, 0.718], ["N", 0.1348, 0.2413, 0.7309], ["O", 0.1175, 0.0087, 0.7659], ["O", 0.0277, 0.4112, 0.8531], ["N", 0.4746, 0.9856, 0.9633], ["N", 0.2098, 0.7259, 0.6904], ["Al", 0.8332, 0.8092, 0.7132], ["O", 0.2548, 0.8061, 0.9151], ["O", 0.3682, 0.1272, 0.8686], ["O", 0.1607, 0.2389, 0.8633], ["O", 0.4602, 0.9513, 0.8324], ["O", 0.7831, 0.0813, 0.854], ["O", 0.1866, 0.344, 0.6314], ["Al", 0.1006, 0.5861, 0.7729], ["O", 0.3081, 0.6776, 0.6336], ["O", 0.6817, 0.3302, 0.6318], ["N", 0.1718, 0.5081, 0.7482], ["Y", 0.4209, 0.9362, 0.8793], ["O", 0.6806, 0.3069, 0.8489], ["Al", 0.6045, 0.699, 0.6574], ["O", 0.5965, 0.7137, 0.7963], ["Al", 0.8444, 0.9907, 0.6561], ["Al", 0.1304, 0.0084, 0.6484], ["O", 0.9493, 0.5872, 0.9036], ["O", 0.1774, 0.3377, 0.9645], ["O", 0.1658, 0.8277, 0.9659], ["Al", 0.0869, 0.3395, 0.8812], ["N", 0.6223, 0.1172, 0.7303], ["Al", 0.32, 0.8221, 0.9505], ["N", 0.0095, 0.0125, 0.9605], ["Al", 0.5942, 0.7051, 0.7569], ["O", 0.5068, 0.0187, 0.6292], ["Al", 0.1339, 0.1905, 0.8253], ["Al", 0.5785, 0.021, 0.7663], ["O", 0.3081, 0.2615, 0.81], ["Al", 0.7374, 0.3125, 0.7237], ["Y", 0.8398, 0.2617, 0.8225], ["Al", 0.2867, 0.8122, 0.822], ["Y", 0.6378, 0.8996, 0.8273], ["O", 0.0004, 0.0097, 0.8204], ["Al", 0.3329, 0.3364, 0.7255], ["O", 0.0069, 0.4993, 0.6353], ["Al", 0.3063, 0.0737, 0.7629], ["O", 0.0635, 0.2771, 0.8028], ["Y", 0.2805, 0.4602, 0.7866], ["O", 0.6509, 0.1134, 0.9091], ["Al", 0.6956, 0.6392, 0.8121], ["Al", 0.0758, 0.5743, 0.8342], ["Al", 0.1967, 0.5032, 0.947], ["Y", 0.0114, 0.8102, 0.9303], ["Al", 0.6562, 0.7421, 0.8868], ["N", 0.446, 0.5062, 0.7483], ["O", 0.0272, 0.8787, 0.7082], ["N", 0.7337, 0.0692, 0.791], ["Y", 0.8228, 0.2848, 0.6644], ["O", 0.6588, 0.3021, 0.9595], ["O", 0.0841, 0.9505, 0.8894], ["O", 0.3004, 0.1535, 0.6319], ["N", 0.146, 0.4853, 0.9091], ["Y", 0.9468, 0.0812, 0.7733], ["O", 0.7753, 0.7944, 0.6754], ["Al", 0.1743, 0.1775, 0.9499], ["O", 0.7327, 0.6893, 0.7401], ["O", 0.7204, 0.0324, 0.6786], ["Y", 0.3564, 0.6612, 0.7201], ["N", 0.8584, 0.9854, 0.727], ["O", 0.2966, 0.9472, 0.7346], ["O", 0.5515, 0.8192, 0.8741], ["O", 0.4806, 0.7114, 0.6793], ["O", 0.0267, 0.4866, 0.964], ["O", 0.9363, 0.4724, 0.7944], ["O", 0.3512, 0.3521, 0.6859], ["O", 0.8512, 0.1468, 0.6308], ["Y", 0.499, 0.296, 0.6623], ["Y", 0.4312, 0.8898, 0.6661], ["Al", 0.7747, 0.0532, 0.8914], ["O", 0.4099, 0.0798, 0.6815], ["Al", 0.8305, 0.9841, 0.9465], ["N", 0.8131, 0.144, 0.9605], ["O", 0.5156, 0.5119, 0.9645], ["O", 0.7258, 0.7027, 0.8507], ["O", 0.8983, 0.3245, 0.7118], ["N", 0.0363, 0.6965, 0.7546], ["Al", 0.2192, 0.1313, 0.8839], ["Al", 0.6687, 0.6686, 0.9446], ["Al", 0.0737, 0.3709, 0.7213], ["O", 0.68, 0.3393, 0.6892], ["O", 0.5388, 0.5348, 0.6345], ["O", 0.6725, 0.8436, 0.6308], ["N", 0.6194, 0.5722, 0.9078], ["O", 0.1542, 0.8644, 0.6324], ["N", 0.2028, 0.7401, 0.8588], ["N", 0.3318, 0.6666, 0.9632], ["Al", 0.1615, 0.5896, 0.6613], ["O", 0.6781, 0.8254, 0.965], ["N", 0.2248, 0.6348, 0.805], ["Y", 0.4951, 0.3552, 0.932], ["O", 0.1729, 0.8782, 0.8095], ["Al", 0.5593, 0.415, 0.7591], ["Al", 0.4492, 0.1017, 0.7184], ["Al", 0.1319, 0.7949, 0.7197], ["O", 0.3305, 0.1846, 0.9658], ["O", 0.7326, 0.4339, 0.7476], ["O", 0.4503, 0.0727, 0.7831], ["O", 0.2644, 0.2332, 0.9164]]}, "definitions": "The barrier for holes is the channel's valence edge less the insulator's, and that for electrons is the insulator's conduction edge less the channel's. By our own rule, the glass's valence edge passes over one filled level for every 20 anions, which in oxides usually puts it 0.2 to 0.7 eV under the highest, and with nitrogen can put it further. Its conduction edge passes over up to as many empty levels that are spread over fewer than ten atoms.", "run_times": ["r²SCAN and HSE06 on the channel's crystal (8 atoms): 8 s on 16 vCPUs (Intel Xeon).", "melt, quench and vibrations of the glass with PET-MAD, 6 runs (122 atoms): 3,334 to 5,099 s each on 4 vCPUs (AMD EPYC).", "r²SCAN relaxation of the glass in the DFT code, 6 runs (122 atoms): 118 to 398 s each on 16 vCPUs (AMD EPYC, Intel Xeon).", "levels of the glass in the DFT code, once with HSE06 and twice with dielectric-dependent PBE0, 6 runs (122 atoms): 185 to 794 s each on 16 vCPUs (AMD EPYC, Intel Xeon).", "melt and quench of the insulator on the channel with PET-MAD, 10 runs (294 atoms): 912 to 1,778 s each on 16 vCPUs (AMD EPYC, Intel Xeon).", "r²SCAN relaxation of the stack in the DFT code, 10 runs (390 atoms): 151 to 631 s each on 16 vCPUs (AMD EPYC, Intel Xeon)."]}